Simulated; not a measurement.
{"series": "On bare rutile SnO₂(110), one Sn atom takes 4 of an anionic ligand", "what_changes": "the ligand", "about": "These values are gathered from the members' own records, and the series may have further members that aren't given here. A pair of members is compared in the methods that have both. The methods disagree on it if two put it in opposite orders, each by more than any stated margin, and it's otherwise too close to tell if one is within that margin. Signs are counted likewise. A percentage is null where the mean size is within the margin. Agreement between methods doesn't show that they're right.", "quantities": [{"quantity": "the energy to take up the last ligand from its acid, in eV", "methods_and_checks": ["A model of a step in thermal atomic layer etching. Materials and reagents are varied systematically, so this pair needn't be a known or workable etch. Each value is the energy of its equation's right side less the left, so a large positive one is a very unfavourable step. What isn't in square brackets is a gas. Each gas is the one written molecule, though some would condense or form dimers, as those of Al and Ga do strongly. Plane-wave PAW DFT, with no zero-point terms. Learned potentials proposed the structures, r²SCAN+rVV10 converged them, and any other method is a single point on those. RPBE has no dispersion term, so can put a state that dispersion binds, as it does a large adsorbed molecule, far too high. This sort missed our check against whether acetylacetone etches oxide powders continuously, a little or not at all, which tests only an order. Over 9 cases, the energy of an atom's whole removal from one flat face in r²SCAN+rVV10 put 7 of 20 like pairs (35%) in the measured order, where the mark was 75% and chance gives 50%. So these energies alone don't tell which oxides an acid etches. No other acid was tested. Split afterwards, 4 of 6 pairs of one valence were right, but only 3 of the other 14. The likely reason is that these energies lack the entropy of the gas that is used up, and so favour a metal that takes more ligands. With two or more ligands on the atom, one search alone can miss a far lower form. "], "members": [{"member": "CF₃COO", "note": "[Sn with 3 CF₃COO, 3 H] + CF₃COOH → [Sn with 4 CF₃COO, 4 H]. With 3 CF₃COO, 1 proton lies under the surface, and no way there was calculated. So that state's energy isn't that of binding on top. With 3 CF₃COO, 1 of the surface's own O has changed site. That state's energy includes this, on which the methods can differ much. With 4 CF₃COO, the Sn atom has moved 5.0 Å from its site, and is already partly removed. By a learned potential, the surface with 4 CF₃COO on its Sn atom and 4 H on its O atoms is metastable by about 3.5 eV. Its own record lists a doubt.", "r²SCAN+rVV10": -0.53, "HSE06-D3(BJ)": -0.33, "rev-vdW-DF2": -0.13, "RPBE": 0.49, "ωB97M-V": -0.49}, {"member": "CH₃COO", "note": "[Sn with 3 CH₃COO, 3 H] + CH₃COOH → [Sn with 4 CH₃COO, 4 H]. With 3 CH₃COO, 1 proton lies under the surface, and no way there was calculated. So that state's energy isn't that of binding on top. With 3 CH₃COO, 1 of the surface's own O has changed site. That state's energy includes this, on which the methods can differ much. With 4 CH₃COO, the Sn atom has moved 5.0 Å from its site, and is already partly removed. By a learned potential, the surface with 4 CH₃COO on its Sn atom and 4 H on its O atoms is metastable by about 2.8 eV. Its own record lists a doubt.", "r²SCAN+rVV10": -0.22, "HSE06-D3(BJ)": -0.19, "rev-vdW-DF2": 0.08, "ωB97M-V": -0.23}, {"member": "HCOO", "note": "[Sn with 3 HCOO, 3 H] + HCOOH → [Sn with 4 HCOO, 4 H]. With 3 HCOO, 1 proton lies under the surface, and no way there was calculated. So that state's energy isn't that of binding on top. With 3 HCOO, 1 of the surface's own O has changed site. That state's energy includes this, on which the methods can differ much. With 4 HCOO, the Sn atom has moved 5.4 Å from its site, and is already partly removed. By a learned potential, the surface with 3 HCOO on its Sn atom and 3 H on its O atoms is metastable by about 3.8 eV. Its own record lists a doubt.", "r²SCAN+rVV10": -0.22, "HSE06-D3(BJ)": -0.13, "rev-vdW-DF2": -0.1, "RPBE": -0.1, "ωB97M-V": -0.19}, {"member": "OCH₃", "note": "[Sn with 3 OCH₃, 3 H] + CH₃OH → [Sn with 4 OCH₃, 4 H]. With 3 OCH₃, the Sn atom has moved 5.7 Å from its site, and is already partly removed. With 4 OCH₃, 1 of the surface's own O has changed site. That state's energy includes this, on which the methods can differ much. With 4 OCH₃, the Sn atom has moved 5.7 Å from its site, and is already partly removed. By a learned potential, the surface with 4 OCH₃ on its Sn atom and 4 H on its O atoms is metastable by about 2.5 eV. Its own record lists a doubt.", "r²SCAN+rVV10": -0.52, "HSE06-D3(BJ)": -0.42, "rev-vdW-DF2": -0.33, "ωB97M-V": -0.5}, {"member": "OiPr", "note": "[Sn with 3 OiPr, 3 H] + iPrOH → [Sn with 4 OiPr, 4 H]. With 3 OiPr, the Sn atom has moved 5.7 Å from its site, and is already partly removed. With 4 OiPr, the Sn atom has moved 6.2 Å from its site, and is already partly removed. OiPr is isopropoxide. By a learned potential, the surface with 3 OiPr on its Sn atom and 3 H on its O atoms is metastable by about 2.2 eV. Its own record lists a doubt.", "r²SCAN+rVV10": -0.19, "HSE06-D3(BJ)": -0.05, "rev-vdW-DF2": -0.09, "RPBE": 1.06, "ωB97M-V": -0.14}, {"member": "SCH₃", "note": "One of its states wasn't found as a sound minimum, though it may have one."}, {"member": "acac", "note": "[Sn with 3 acac, 3 H] + Hacac → [Sn with 4 acac, 4 H]. With 3 acac, the Sn atom has moved 6.6 Å from its site, and is already partly removed. With 4 acac, the Sn atom has moved 6.6 Å from its site, and is already partly removed. acac is acetylacetonate. By a learned potential, the surface with 3 acac on its Sn atom and 3 H on its O atoms is metastable by about 1.9 eV. Its own record lists a doubt.", "r²SCAN+rVV10": -2.07, "HSE06-D3(BJ)": -1.9, "rev-vdW-DF2": -1.48, "RPBE": 0.9, "ωB97M-V": -2.29}, {"member": "hfac", "note": "One of its states wasn't found as a sound minimum, though it may have one."}, {"member": "tfac", "note": "[Sn with 3 tfac, 3 H] + Htfac → [Sn with 4 tfac, 4 H]. With 3 tfac, the Sn atom has moved 2.2 Å from its site, and is already partly removed. With 4 tfac, the Sn atom has moved 6.6 Å from its site, and is already partly removed. tfac is trifluoroacetylacetonate. By a learned potential, the surface with 3 tfac on its Sn atom and 3 H on its O atoms is metastable by about 2.5 eV. Its own record lists a doubt.", "r²SCAN+rVV10": -1.88, "HSE06-D3(BJ)": -1.7, "rev-vdW-DF2": -1.44, "RPBE": 0.5, "ωB97M-V": -2.06}]}, {"quantity": "the energy for the atom to leave with its ligands, in eV", "methods_and_checks": ["A model of a step in thermal atomic layer etching. Materials and reagents are varied systematically, so this pair needn't be a known or workable etch. Each value is the energy of its equation's right side less the left, so a large positive one is a very unfavourable step. What isn't in square brackets is a gas. Each gas is the one written molecule, though some would condense or form dimers, as those of Al and Ga do strongly. Plane-wave PAW DFT, with no zero-point terms. Learned potentials proposed the structures, r²SCAN+rVV10 converged them, and any other method is a single point on those. RPBE has no dispersion term, so can put a state that dispersion binds, as it does a large adsorbed molecule, far too high. This sort missed our check against whether acetylacetone etches oxide powders continuously, a little or not at all, which tests only an order. Over 9 cases, the energy of an atom's whole removal from one flat face in r²SCAN+rVV10 put 7 of 20 like pairs (35%) in the measured order, where the mark was 75% and chance gives 50%. So these energies alone don't tell which oxides an acid etches. No other acid was tested. Split afterwards, 4 of 6 pairs of one valence were right, but only 3 of the other 14. The likely reason is that these energies lack the entropy of the gas that is used up, and so favour a metal that takes more ligands. With two or more ligands on the atom, one search alone can miss a far lower form. "], "members": [{"member": "CF₃COO", "note": "[Sn with 4 CF₃COO, 4 H] → [vacancy, 4 H] + Sn(CF₃COO)₄. With 4 CF₃COO, the Sn atom has moved 5.0 Å from its site, and is already partly removed. By a learned potential, the surface with 4 CF₃COO on its Sn atom and 4 H on its O atoms is metastable by about 3.5 eV. Its own record lists a doubt.", "r²SCAN+rVV10": 4.29, "HSE06-D3(BJ)": 4.16, "rev-vdW-DF2": 3.23, "RPBE": 0.43, "ωB97M-V": 4.56}, {"member": "CH₃COO", "note": "[Sn with 4 CH₃COO, 4 H] → [vacancy, 4 H] + Sn(CH₃COO)₄. With 4 CH₃COO, the Sn atom has moved 5.0 Å from its site, and is already partly removed. By a learned potential, the surface with 4 CH₃COO on its Sn atom and 4 H on its O atoms is metastable by about 2.8 eV. Its own record lists a doubt.", "r²SCAN+rVV10": 3.77, "HSE06-D3(BJ)": 3.85, "rev-vdW-DF2": 2.86, "RPBE": 0.26, "ωB97M-V": 4.06}, {"member": "HCOO", "note": "[Sn with 4 HCOO, 4 H] → [vacancy, 4 H] + Sn(HCOO)₄. With 4 HCOO, the Sn atom has moved 5.4 Å from its site, and is already partly removed. By a learned potential, the surface with 4 HCOO on its Sn atom and 4 H on its O atoms is metastable by about 3.5 eV. Its own record lists a doubt.", "r²SCAN+rVV10": 3.57, "HSE06-D3(BJ)": 3.56, "rev-vdW-DF2": 2.84, "RPBE": 0.97, "ωB97M-V": 3.8}, {"member": "OCH₃", "note": "[Sn with 4 OCH₃, 4 H] → [vacancy, 4 H] + Sn(OCH₃)₄. With 4 OCH₃, 1 of the surface's own O has changed site. That state's energy includes this, on which the methods can differ much. With 4 OCH₃, the Sn atom has moved 5.7 Å from its site, and is already partly removed. By a learned potential, the surface with 4 OCH₃ on its Sn atom and 4 H on its O atoms is metastable by about 2.5 eV. Its own record lists a doubt.", "r²SCAN+rVV10": 4.12, "HSE06-D3(BJ)": 3.97, "rev-vdW-DF2": 3.26, "RPBE": 0.76, "ωB97M-V": 4.23}, {"member": "OiPr", "note": "[Sn with 4 OiPr, 4 H] → [vacancy, 4 H] + Sn(OiPr)₄. With 4 OiPr, the Sn atom has moved 6.2 Å from its site, and is already partly removed. By a learned potential, the surface with 4 OiPr on its Sn atom and 4 H on its O atoms is metastable by about 1.5 eV. Its own record lists a doubt.", "r²SCAN+rVV10": 3.92, "HSE06-D3(BJ)": 3.84, "rev-vdW-DF2": 3.14, "RPBE": -0.16, "ωB97M-V": 4.1}, {"member": "SCH₃", "note": "One of its states wasn't found as a sound minimum, though it may have one."}, {"member": "acac", "note": "[Sn with 4 acac, 4 H] → [vacancy, 4 H] + Sn(acac)₄. With 4 acac, the Sn atom has moved 6.6 Å from its site, and is already partly removed. By a learned potential, the surface with 4 acac on its Sn atom and 4 H on its O atoms is metastable by about 0.3 eV. Its own record lists a doubt.", "r²SCAN+rVV10": 5.12, "HSE06-D3(BJ)": 5.29, "rev-vdW-DF2": 4.04, "ωB97M-V": 5.66}, {"member": "hfac", "note": "One of its states wasn't found as a sound minimum, though it may have one."}, {"member": "tfac", "note": "[Sn with 4 tfac, 4 H] → [vacancy, 4 H] + Sn(tfac)₄. With 4 tfac, the Sn atom has moved 6.6 Å from its site, and is already partly removed. By a learned potential, the surface with 4 tfac on its Sn atom and 4 H on its O atoms is metastable by about 1.5 eV. Its own record lists a doubt.", "r²SCAN+rVV10": 4.58, "HSE06-D3(BJ)": 4.43, "rev-vdW-DF2": 3.34, "RPBE": -1.69, "ωB97M-V": 5.08}]}, {"quantity": "the energy of the whole removal from this site, in eV", "methods_and_checks": ["A model of a step in thermal atomic layer etching. Materials and reagents are varied systematically, so this pair needn't be a known or workable etch. Each value is the energy of its equation's right side less the left, so a large positive one is a very unfavourable step. What isn't in square brackets is a gas. Each gas is the one written molecule, though some would condense or form dimers, as those of Al and Ga do strongly. Plane-wave PAW DFT, with no zero-point terms. Learned potentials proposed the structures, r²SCAN+rVV10 converged them, and any other method is a single point on those. RPBE has no dispersion term, so can put a state that dispersion binds, as it does a large adsorbed molecule, far too high. This sort missed our check against whether acetylacetone etches oxide powders continuously, a little or not at all, which tests only an order. Over 9 cases, the energy of an atom's whole removal from one flat face in r²SCAN+rVV10 put 7 of 20 like pairs (35%) in the measured order, where the mark was 75% and chance gives 50%. So these energies alone don't tell which oxides an acid etches. No other acid was tested. Split afterwards, 4 of 6 pairs of one valence were right, but only 3 of the other 14. The likely reason is that these energies lack the entropy of the gas that is used up, and so favour a metal that takes more ligands. With two or more ligands on the atom, one search alone can miss a far lower form. "], "members": [{"member": "CF₃COO", "note": "[surface] + 4 CF₃COOH → [vacancy, 4 H] + Sn(CF₃COO)₄. Its own record lists a doubt.", "r²SCAN+rVV10": -1.97, "HSE06-D3(BJ)": -1.33, "rev-vdW-DF2": -1.61, "RPBE": -0.99, "ωB97M-V": -1.73}, {"member": "CH₃COO", "note": "[surface] + 4 CH₃COOH → [vacancy, 4 H] + Sn(CH₃COO)₄. Its own record lists a doubt.", "r²SCAN+rVV10": -2.34, "HSE06-D3(BJ)": -1.72, "rev-vdW-DF2": -1.96, "RPBE": -1.3, "ωB97M-V": -2.13}, {"member": "HCOO", "note": "[surface] + 4 HCOOH → [vacancy, 4 H] + Sn(HCOO)₄. Its own record lists a doubt.", "r²SCAN+rVV10": -2.19, "HSE06-D3(BJ)": -1.53, "rev-vdW-DF2": -1.81, "RPBE": -1.21, "ωB97M-V": -1.94}, {"member": "OCH₃", "note": "[surface] + 4 CH₃OH → [vacancy, 4 H] + Sn(OCH₃)₄. Its own record lists a doubt.", "r²SCAN+rVV10": -0.37, "HSE06-D3(BJ)": -0.11, "rev-vdW-DF2": -0.33, "RPBE": -0.13, "ωB97M-V": -0.36}, {"member": "OiPr", "note": "[surface] + 4 iPrOH → [vacancy, 4 H] + Sn(OiPr)₄. Its own record lists a doubt.", "r²SCAN+rVV10": -0.63, "HSE06-D3(BJ)": -0.36, "RPBE": 0.0, "ωB97M-V": -0.63}, {"member": "SCH₃", "note": "[surface] + 4 CH₃SH → [vacancy, 4 H] + Sn(SCH₃)₄. Its own record lists a doubt.", "r²SCAN+rVV10": -2.19, "HSE06-D3(BJ)": -2.33, "rev-vdW-DF2": -2.16, "RPBE": -1.89, "ωB97M-V": -2.18}, {"member": "acac", "note": "[surface] + 4 Hacac → [vacancy, 4 H] + Sn(acac)₄. Its own record lists a doubt.", "r²SCAN+rVV10": -1.4, "HSE06-D3(BJ)": -0.76, "rev-vdW-DF2": -0.84, "RPBE": 0.56, "ωB97M-V": -1.49}, {"member": "hfac", "note": "[surface] + 4 Hhfac → [vacancy, 4 H] + Sn(hfac)₄. Its own record lists a doubt.", "r²SCAN+rVV10": -2.07, "HSE06-D3(BJ)": -1.33, "rev-vdW-DF2": -1.47, "RPBE": -0.03, "ωB97M-V": -2.0}, {"member": "tfac", "note": "[surface] + 4 Htfac → [vacancy, 4 H] + Sn(tfac)₄. Its own record lists a doubt.", "r²SCAN+rVV10": -1.77, "HSE06-D3(BJ)": -1.09, "rev-vdW-DF2": -1.19, "RPBE": 0.21, "ωB97M-V": -1.83}]}, {"quantity": "the energy of the whole removal from the bulk crystal, in eV", "methods_and_checks": ["A model of a step in thermal atomic layer etching. Materials and reagents are varied systematically, so this pair needn't be a known or workable etch. Each value is the energy of its equation's right side less the left, so a large positive one is a very unfavourable step. What isn't in square brackets is a gas. Each gas is the one written molecule, though some would condense or form dimers, as those of Al and Ga do strongly. Plane-wave PAW DFT, with no zero-point terms. Learned potentials proposed the structures, r²SCAN+rVV10 converged them, and any other method is a single point on those. RPBE has no dispersion term, so can put a state that dispersion binds, as it does a large adsorbed molecule, far too high. This sort missed our check against whether acetylacetone etches oxide powders continuously, a little or not at all, which tests only an order. Over 9 cases, the energy of an atom's whole removal from one flat face in r²SCAN+rVV10 put 7 of 20 like pairs (35%) in the measured order, where the mark was 75% and chance gives 50%. So these energies alone don't tell which oxides an acid etches. No other acid was tested. Split afterwards, 4 of 6 pairs of one valence were right, but only 3 of the other 14. The likely reason is that these energies lack the entropy of the gas that is used up, and so favour a metal that takes more ligands. With two or more ligands on the atom, one search alone can miss a far lower form. "], "members": [{"member": "CF₃COO", "note": "[Sn's share of the crystal] + 4 CF₃COOH → Sn(CF₃COO)₄ + 2 H₂O. Its own record lists a doubt.", "r²SCAN+rVV10": 0.53, "HSE06-D3(BJ)": 0.94, "rev-vdW-DF2": 0.42, "RPBE": 0.18, "ωB97M-V": 0.8}, {"member": "CH₃COO", "note": "[Sn's share of the crystal] + 4 CH₃COOH → Sn(CH₃COO)₄ + 2 H₂O. Its own record lists a doubt.", "r²SCAN+rVV10": 0.17, "rev-vdW-DF2": 0.07, "RPBE": -0.13, "ωB97M-V": 0.39}, {"member": "HCOO", "note": "[Sn's share of the crystal] + 4 HCOOH → Sn(HCOO)₄ + 2 H₂O. Its own record lists a doubt.", "r²SCAN+rVV10": 0.32, "HSE06-D3(BJ)": 0.74, "rev-vdW-DF2": 0.22, "RPBE": -0.04, "ωB97M-V": 0.58}, {"member": "OCH₃", "note": "[Sn's share of the crystal] + 4 CH₃OH → Sn(OCH₃)₄ + 2 H₂O. Its own record lists a doubt.", "r²SCAN+rVV10": 2.14, "HSE06-D3(BJ)": 2.16, "rev-vdW-DF2": 1.7, "RPBE": 1.04, "ωB97M-V": 2.17}, {"member": "OiPr", "note": "[Sn's share of the crystal] + 4 iPrOH → Sn(OiPr)₄ + 2 H₂O. Its own record lists a doubt.", "r²SCAN+rVV10": 1.88, "HSE06-D3(BJ)": 1.91, "rev-vdW-DF2": 1.48, "RPBE": 1.17, "ωB97M-V": 1.89}, {"member": "SCH₃", "note": "[Sn's share of the crystal] + 4 CH₃SH → Sn(SCH₃)₄ + 2 H₂O. Its own record lists a doubt.", "r²SCAN+rVV10": 0.31, "HSE06-D3(BJ)": -0.06, "rev-vdW-DF2": -0.13, "RPBE": -0.72, "ωB97M-V": 0.34}, {"member": "acac", "note": "[Sn's share of the crystal] + 4 Hacac → Sn(acac)₄ + 2 H₂O. Its own record lists a doubt.", "r²SCAN+rVV10": 1.11, "HSE06-D3(BJ)": 1.51, "rev-vdW-DF2": 1.19, "RPBE": 1.73, "ωB97M-V": 1.04}, {"member": "hfac", "note": "[Sn's share of the crystal] + 4 Hhfac → Sn(hfac)₄ + 2 H₂O. Its own record lists a doubt.", "r²SCAN+rVV10": 0.43, "HSE06-D3(BJ)": 0.94, "rev-vdW-DF2": 0.56, "RPBE": 1.14, "ωB97M-V": 0.52}, {"member": "tfac", "note": "[Sn's share of the crystal] + 4 Htfac → Sn(tfac)₄ + 2 H₂O. Its own record lists a doubt.", "r²SCAN+rVV10": 0.74, "HSE06-D3(BJ)": 1.18, "rev-vdW-DF2": 0.84, "RPBE": 1.38, "ωB97M-V": 0.69}]}]}